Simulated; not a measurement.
{"formula": "Ba2Cd2O2TeSe", "space_group": "P3m1", "property": "effective masses", "method": {"name": "r²SCAN+rVV10 without spin–orbit coupling or phonons, as the bare bands' conductivity masses, averaged over each edge's carriers at 300 K", "program": "The DFT code and BoltzTraP2 26.3.1", "known_error": "In our tests against HSE06 with spin–orbit coupling, r²SCAN's mean masses were 8% off for the electrons of 12 semiconductors and 13% off for the holes of nine, which were mostly too light."}, "notes": ["A carrier's mass is the harmonic mean over directions.", "The distance to the next band is the least at one k-point, among the states within 0.1 eV of the edge.", "Spin–orbit coupling on its heavy atoms can change the masses markedly.", "Values are capped at 50 mₑ. A heavier mass is only rough, and the interpolation's noise can make it far too light.", "The remaining notes are on the crystal's structure and ground state.", "The gap of an oxide of Zn, Cd, In or tetravalent Sn in r²SCAN+rVV10 is often half the real one.", "With spin–orbit coupling a gap in r²SCAN+rVV10 is usually too narrow, so it needn't be nearer the real one than the gap without."], "values": {"electron_mass_mₑ": 0.25, "electron_masses_by_direction_mₑ": {"in the ab plane": 0.2, "along c": 0.55}, "electron_density_of_states_mass_mₑ": 0.27, "effective_density_of_conduction_states_at_300_K_per_cm3": 3.4e+18, "conduction_bottom_at": "Γ", "distance_to_the_next_conduction_band_eV": 1.21, "hole_mass_mₑ": 0.76, "hole_masses_by_direction_mₑ": {"in the ab plane": 0.51, "along c": "over 50"}, "hole_density_of_states_mass_mₑ": 2.2, "effective_density_of_valence_states_at_300_K_per_cm3": 7.9e+19, "valence_top_at": "Γ", "distance_to_the_next_valence_band_eV": 0.0}, "structure": {"cell": {"a": 4.367, "c": 12.776}, "sites": [["Ba", "1a", 0, 0, 0], ["Ba", "1b", "1/3", "2/3", 0.4806], ["Cd", "1c", "2/3", "1/3", 0.2657], ["Cd", "1c", "2/3", "1/3", 0.7859], ["O", "1c", "2/3", "1/3", 0.4317], ["O", "1c", "2/3", "1/3", 0.9519], ["Te", "1a", 0, 0, 0.6909], ["Se", "1b", "1/3", "2/3", 0.1919]], "relaxed_in": "r²SCAN+rVV10", "starting_structure": "a calculated one from the Open Quantum Materials Database"}, "ground_state": {"method": "r²SCAN+rVV10", "program": "dft", "energy_above_hull_meV_per_atom": 4, "magnetic_order": "none"}, "notes_on_the_results": {"notes": ["Holes, whose edge lies at Γ: 0.51 mₑ in the ab plane and 730 along c, with a harmonic mean of 0.76. Their density-of-states mass, with all bands and valleys, is 2.15 mₑ. Two bands meet at the edge, to within 5 meV."]}, "run_times": {"this_property": ["r²SCAN+rVV10 single point with band energies, 4 runs (8 atoms, 54 k-points): from 11 s (bands at 1 k-point) to 46 s (bands at 69 k-points) on 4 vCPUs (Intel Xeon), summing to 2.2 min.", "r²SCAN+rVV10 single point with band energies, 3 runs (8 atoms, 54 k-points): from 16 s (bands at 137 k-points) to 24 s (bands at 320 k-points) on 16 vCPUs, summing to 57 s.", "BoltzTraP2, band interpolation and Boltzmann transport (8 atoms, 3 bands, 291 irreducible k-points): 22 s on 4 vCPUs (Intel Xeon).", "Together these used 26 vCPU-minutes."]}}